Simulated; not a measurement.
{"subject": "A step of wet etching: the Ge–H bond of GeH(GeH₃)₂–H, attacked in water by OH⁻, with 4 further water molecules", "context": "The cluster is a free molecule that stands for one site of germanium, with no lattice to hold it. The etchant is met in TMAH, KOH and ammonia baths. Clusters and etchants are crossed systematically, so this needn't be a workable etch, and one step's rate isn't a film's etch rate.", "cluster_smiles": "[GeH3][GeH:1]([GeH3])[H:2]", "etchant_smiles": "[OH-:3]", "numbered_atoms": "1 is the centre, 2 leaves it, and 3 or an atom like it attacks. Protons on N, O, S and halogens are free to move, so the names are of the starting forms.", "total_charge": -1, "method": {"search": "A learned potential (OrbMol-v2), with a correction for the solvent that we fitted to DFT, searched at random for the complexes, intermediates and saddles, with protons passing directly or by way of the other molecules. It kept only paths on which the named etchant breaks the named bond, though a water may bind the centre too, and which leave the cluster's other bonds whole. So an attack by another of the molecules, on another bond or on a capping group may be faster. Most of that search ran on a quicker network that we taught to copy the potential, which then refined the lowest. All structures are closed shells, so no path by way of radicals, or of the solid's own electrons and holes, was searched.", "structures_and_vibrations": "B3LYP-D4 in PySCF, in a C-PCM continuum of water with SMD's radii (but at least 2 Å for metals), then converged the lowest candidates, followed each saddle downhill to both its ends by relaxations in short steps, and gave the vibrations, by differences of its forces. Its basis is def2-SVP on H to F, and def2-TZVP on heavier atoms without the main groups' f functions, with diffuse functions on N, chalcogens and halogens. Every structure, vibration and energy here is from DFT or beyond. ", "energies": "Final energies are single points by PySCF, in the def2-TZVPD basis with density fitting, in SMD's continuum of water at 25 °C, with SMD18's radii for Br and I and at least 2 Å for each metal. Elements past Kr have def2's scalar-relativistic core potentials, and there is no other relativity, no spin–orbit coupling and no counterpoise correction. The second continuum is C-PCM, with 1.2 times the van der Waals radii (1.32 Å for H, and at least 2.4 Å for metals) and no surface tensions. The values in a vacuum are on the same structures. There most ions with two or more negative charges don't bind their last electrons, which only the basis holds in. CCSD(T) is a composite estimate of its basis limit in a vacuum, with ωB97M-V's solvation energy added: Hartree–Fock in quadruple zeta, MP2's correlation extrapolated from triple and quadruple zeta (both by PySCF), and Psi4's DLPNO-CCSD(T) less its local MP2 in triple zeta, with its normal cut-offs, but for a tight one on pairs and looser ones on triples. The bases are jun-cc-pV(n+d)Z for H, B to F and Al to Cl, cc-pwCVnZ for the d block, and aug-cc-pwCVnZ less its highest diffuse shell for the heavier p block, with core potentials from Cu on. The d block's outer cores and the heavier p block's d shells are correlated, and other cores are frozen. On 14 small reactions of ours, the local approximation was 0.014 eV (0.6% of their mean size) from canonical CCSD(T) on average, and at most 0.04 eV (3%), and bound every complex a little too weakly.", "charges_and_bond_orders": "Charges, Wiberg's bond orders (both in intrinsic atomic orbitals) and frontier levels are ωB97M-V's in SMD. Atoms are numbered by their lines in that point's own structure, and angles are in degrees.", "free_energies": "A free energy adds to each method's energy the zero-point and thermal terms of a rigid rotor and harmonic oscillator, with Grimme's free-rotor entropy for soft modes, at 1 mol/L. Each state is the lowest arrangement that was found for it, with no symmetry number or entropy of conformers, so values are for one bond. Changes of conformer and of hydrogen bonds, the moves of protons away from an intermediate's centre or within the reactants' and products' complexes, and a metal's uptake of water are all taken to be fast.", "barriers_and_rates": "The barrier is the largest rise in free energy along the path, from the separate reactants, their complex, or any intermediate that is reached before that rise's top. B3LYP-D4, with estimated thermal terms, judges which minima off the path are so reached. But where such a minimum seemed deep enough to raise the barrier, and its way in lay within about 30 kJ/mol of that top, ωB97M-V at 25 °C settles it for all methods. Every method's barrier is along the path that is lowest by ωB97M-V, which needn't be its own lowest. Rates are Eyring's, with no tunnelling or recrossing. The continuum is that of pure water at 25 °C at every temperature, which is a rough stand-in for a hot or concentrated bath, and its own entropy is counted in the energy. Bringing molecules together costs a gas's entropy here, so a barrier from the separate reactants probably grows too fast with temperature, by roughly 15 kJ/mol in 100 K, and these rates give no reliable activation energy."}, "known_errors": "These calculations missed their check against measurements, in every method. On 31 measured rates of molecules in water, ωB97M-V's barriers are 13 kJ/mol (17%) off on average, which is over a hundredfold in rate. It orders 49 of 53 clearly different pairs of molecules' rates rightly, but its differences are about as far off as the measured ones are large. Against 19 etch rates of Si, Ge and their compounds, each taken as one site's barrier, it's 27 kJ/mol (30%) off, and orders only 16 of 21 clear pairs rightly, so it doesn't predict selectivities. Its 22 activation energies are 30 kJ/mol (51%) too low on average. No molecule tested an oxidation, fluoride's attack on Si, or any bond of Si or Ge but Si–O, and nothing tested HfO₂, ZrO₂, a low-k film or any III–V compound but AlN. For bonds of Ge, ωB97M-V rightly makes SiGe slower than Si in TMAH, but with a barrier 40 kJ/mol (46%) too high. That of Ge in H₂O₂ is 57 (83%) too high, which wrongly makes it slower than Si there, though it really etches far faster. Water's own path also runs in such a bath, so a barrier above water's doesn't mean that this etchant slows the step. In our own tests, three new searches in place of the one, with an earlier and less thorough way of following them up, moved 102 barriers by 4 kJ/mol (6%) on average, 13 of them by over 10, and by at most 26. Converging and vibrating the structures again in a triple-zeta basis on every atom moved 21 smaller cases' barriers by 1.2 kJ/mol (1.4%) on average, and by at most 4. The forces leave out the grid's response. Adding it, on a finer grid, moved 34 structures' free energies by 0.3 kJ/mol on average (0.4% of a typical barrier), and by at most 3.", "separate_reactants": {"about": "The zero of every level is the cluster alone at 1 mol/L, and the etchant together with its waters at 1 mol/L, each in the continuum. The etchant's waters are arranged as in a further search, for forms with fewer hydrogen bonds, whose softer vibrations lower the free energy. ", "cluster": {"centre": "Ge2", "centre's_charge": 0.15, "centre's_neighbours": [{"atoms": "Ge2–H7", "group": "H, which leaves", "length_ang": 1.546, "bond_order": 0.97, "charge": -0.08}, {"atoms": "Ge2–Ge1", "group": "GeH₃", "length_ang": 2.437, "bond_order": 0.99, "charge": 0.28, "angle_from_the_leaving_atom": 110}, {"atoms": "Ge2–Ge3", "group": "GeH₃", "length_ang": 2.437, "bond_order": 0.99, "charge": 0.28, "angle_from_the_leaving_atom": 110}, {"atoms": "Ge2–H8", "group": "H", "length_ang": 1.546, "bond_order": 0.97, "charge": -0.08, "angle_from_the_leaving_atom": 107}], "highest_filled_eV": -9.348, "lowest_empty_eV": 1.337}, "etchant_with_its_waters": {"molecules": "OH⁻ + 4 H₂O", "highest_filled_eV": -9.997}}, "mechanism": "direct: no adduct of the new group was found to lie on the path", "lowest_path_found": [{"point": "the reactants' complex", "molecules": "Ge₃H₈ + OH⁻ + 4 H₂O", "free_energy_at_25_C_kJ_per_mol": {"ωB97M-V": 34.3, "PBE0-D3(BJ)": 31.9, "r²SCAN-D4": 33.1, "LC-ωPBE-D3(BJ)": 34.8, "ωB97M-V in C-PCM": 41.4}, "energy_without_thermal_terms_by_ωB97M-V_kJ_per_mol": -26.1, "centre": "Ge2", "centre's_charge": 0.14, "centre's_neighbours": [{"atoms": "Ge2–H4", "group": "H, which leaves", "length_ang": 1.547, "bond_order": 0.97, "charge": -0.08}, {"atoms": "Ge2–Ge1", "group": "GeH₃", "length_ang": 2.436, "bond_order": 1.0, "charge": 0.27, "angle_from_the_leaving_atom": 109}, {"atoms": "Ge2–Ge3", "group": "GeH₃", "length_ang": 2.435, "bond_order": 1.0, "charge": 0.27, "angle_from_the_leaving_atom": 109}, {"atoms": "Ge2–H13", "group": "H", "length_ang": 1.544, "bond_order": 0.97, "charge": -0.08, "angle_from_the_leaving_atom": 107}]}, {"point": "held point 1", "what": "No lower saddle was found for this part, in which Ge2–O5 forms and Ge2–H4 breaks. In its place this is the structure relaxed with Ge2–H4 held apart, from which DFT falls to the bonded side when it's let go.", "force_left_on_that_bond_eV_per_ang": 0.1, "free_energy_at_25_C_kJ_per_mol": {"ωB97M-V": 124.5, "PBE0-D3(BJ)": 126.3, "r²SCAN-D4": 125.7, "LC-ωPBE-D3(BJ)": 130.4, "ωB97M-V in C-PCM": 125.9}, "energy_without_thermal_terms_by_ωB97M-V_kJ_per_mol": 73.7, "centre": "Ge2", "centre's_charge": 0.54, "centre's_neighbours": [{"atoms": "Ge2–H4", "group": "H, which leaves", "length_ang": 3.107, "bond_order": 0.06, "charge": -0.59}, {"atoms": "Ge2–Ge1", "group": "GeH₃", "length_ang": 2.444, "bond_order": 0.96, "charge": 0.26, "angle_from_the_leaving_atom": 83}, {"atoms": "Ge2–Ge3", "group": "GeH₃", "length_ang": 2.443, "bond_order": 0.96, "charge": 0.24, "angle_from_the_leaving_atom": 74}, {"atoms": "Ge2–O5", "group": "OH", "length_ang": 1.866, "bond_order": 0.68, "charge": -0.86, "hydrogen_bonds_accepted": 1, "angle_from_the_leaving_atom": 168}, {"atoms": "Ge2–H13", "group": "H", "length_ang": 1.537, "bond_order": 0.95, "charge": -0.08, "angle_from_the_leaving_atom": 71}]}, {"point": "intermediate 1", "what": "an intermediate with the bond broken and a new group on the centre", "molecules": "Ge₃H₈O + H⁻ + 4 H₂O", "free_energy_at_25_C_kJ_per_mol": {"ωB97M-V": 119.4, "PBE0-D3(BJ)": 113.7, "r²SCAN-D4": 110.9, "LC-ωPBE-D3(BJ)": 125.7, "ωB97M-V in C-PCM": 121.1}, "energy_without_thermal_terms_by_ωB97M-V_kJ_per_mol": 56.4, "centre": "Ge2", "centre's_charge": 0.57, "centre's_neighbours": [{"atoms": "Ge2–H4", "group": "H, which leaves", "length_ang": 3.504, "bond_order": 0, "charge": -0.54}, {"atoms": "Ge2–Ge1", "group": "GeH₃", "length_ang": 2.444, "bond_order": 0.96, "charge": 0.24, "angle_from_the_leaving_atom": 112}, {"atoms": "Ge2–Ge3", "group": "GeH₃", "length_ang": 2.442, "bond_order": 0.97, "charge": 0.25, "angle_from_the_leaving_atom": 71}, {"atoms": "Ge2–O5", "group": "OH", "length_ang": 1.833, "bond_order": 0.75, "charge": -0.87, "hydrogen_bonds_accepted": 1, "angle_from_the_leaving_atom": 42}, {"atoms": "Ge2–H13", "group": "H", "length_ang": 1.548, "bond_order": 0.94, "charge": -0.09, "angle_from_the_leaving_atom": 133}]}, {"point": "saddle 1", "what": "Between the two ends of its descents, H17 moves from O5 to H4.", "unstable_mode_per_cm": "1335i", "that_mode_mostly_changes": ["H4–H17", "O5–H17"], "free_energy_at_25_C_kJ_per_mol": {"ωB97M-V": 125.8, "PBE0-D3(BJ)": 116.7, "r²SCAN-D4": 110.3, "LC-ωPBE-D3(BJ)": 130.5, "ωB97M-V in C-PCM": 127.3}, "energy_without_thermal_terms_by_ωB97M-V_kJ_per_mol": 71.0, "centre": "Ge2", "centre's_charge": 0.56, "centre's_neighbours": [{"atoms": "Ge2–H4", "group": "H₂, which leaves", "length_ang": 3.347, "bond_order": 0, "charge": -0.42}, {"atoms": "Ge2–Ge1", "group": "GeH₃", "length_ang": 2.445, "bond_order": 0.96, "charge": 0.24, "angle_from_the_leaving_atom": 75}, {"atoms": "Ge2–Ge3", "group": "GeH₃", "length_ang": 2.445, "bond_order": 0.95, "charge": 0.24, "angle_from_the_leaving_atom": 106}, {"atoms": "Ge2–O5", "group": "OH", "length_ang": 1.816, "bond_order": 0.79, "charge": -0.87, "hydrogen_bonds_accepted": 2, "angle_from_the_leaving_atom": 39}, {"atoms": "Ge2–H13", "group": "H", "length_ang": 1.549, "bond_order": 0.94, "charge": -0.1, "angle_from_the_leaving_atom": 137}], "other_changing_bonds": [{"atoms": "H4–H17", "length_ang": 1.066, "bond_order": 0.44}, {"atoms": "O5–H17", "length_ang": 1.191, "bond_order": 0.45}]}, {"point": "the products' complex", "molecules": "Ge₃H₇O⁻ + H₂ + 4 H₂O", "free_energy_at_25_C_kJ_per_mol": {"ωB97M-V": 27.5, "PBE0-D3(BJ)": 27.7, "r²SCAN-D4": 19.1, "LC-ωPBE-D3(BJ)": 30.4, "ωB97M-V in C-PCM": 25.4}, "energy_without_thermal_terms_by_ωB97M-V_kJ_per_mol": -9.8, "centre": "Ge2", "centre's_charge": 0.58, "centre's_neighbours": [{"atoms": "Ge2–H4", "group": "H₂, which leaves", "length_ang": 5.063, "bond_order": 0, "charge": 0.0}, {"atoms": "Ge2–Ge1", "group": "GeH₃", "length_ang": 2.448, "bond_order": 0.94, "charge": 0.22}, {"atoms": "Ge2–Ge3", "group": "GeH₃", "length_ang": 2.448, "bond_order": 0.95, "charge": 0.22}, {"atoms": "Ge2–O5", "group": "O", "length_ang": 1.785, "bond_order": 0.87, "charge": -0.96, "hydrogen_bonds_accepted": 3}, {"atoms": "Ge2–H13", "group": "H", "length_ang": 1.557, "bond_order": 0.91, "charge": -0.12}], "imaginary_modes_counted_as_real_per_cm": ["23i"]}], "barrier": {"at_25_C_kJ_per_mol": {"ωB97M-V": 125.8, "PBE0-D3(BJ)": 126.3, "r²SCAN-D4": 125.7, "LC-ωPBE-D3(BJ)": 130.5, "ωB97M-V in C-PCM": 127.3}, "range_over_the_methods_kJ_per_mol": 4.8, "that_range_as_percent_of_ωB97M-V's_barrier": 4, "by_ωB97M-V_it_runs": "from the separate reactants to saddle 1", "its_parts_by_ωB97M-V_kJ_per_mol": {"energy_in_a_vacuum": 41.2, "the_continuum": 29.8, "zero_point_energy": -2.0, "thermal_enthalpy": -2.7, "minus_T_times_entropy": 59.5}, "the_same_rise_by_the_structures'_B3LYP-D4_kJ_per_mol": 127.0}, "rates": [{"celsius": 25, "barrier_by_ωB97M-V_kJ_per_mol": 125.8, "log10_of_the_rate_per_second_with_1_mol_per_L_of_etchant": {"ωB97M-V": -9.3, "PBE0-D3(BJ)": -9.3, "r²SCAN-D4": -9.2, "LC-ωPBE-D3(BJ)": -10.1, "ωB97M-V in C-PCM": -9.5}, "log10_of_the_dilute_rate_constant_from_the_separate_reactants_by_ωB97M-V_L_per_mol_s": -9.3}, {"celsius": 80, "barrier_by_ωB97M-V_kJ_per_mol": 136.5, "log10_of_the_rate_per_second_with_1_mol_per_L_of_etchant": {"ωB97M-V": -7.3, "PBE0-D3(BJ)": -7.3, "r²SCAN-D4": -7.2, "LC-ωPBE-D3(BJ)": -8.0, "ωB97M-V in C-PCM": -7.5}}], "another_path": {"mechanism": "direct: no adduct of the new group was found to lie on the path", "points": ["the reactants' complex", {"point": "saddle 2", "what": "Between the two ends of its descents, Ge2–O9 forms, Ge2–H4 breaks, H17 moves from O5 to O8 and H23 moves from O8 to H4.", "unstable_mode_per_cm": "898i", "that_mode_mostly_changes": ["O8–H23", "H4–H23"], "free_energy_at_25_C_kJ_per_mol": {"ωB97M-V": 139.5, "PBE0-D3(BJ)": 130.6, "r²SCAN-D4": 124.6, "LC-ωPBE-D3(BJ)": 143.0, "ωB97M-V in C-PCM": 136.8}, "energy_without_thermal_terms_by_ωB97M-V_kJ_per_mol": 85.4, "centre": "Ge2", "centre's_charge": 0.49, "centre's_neighbours": [{"atoms": "Ge2–H4", "group": "H₂, which leaves", "length_ang": 2.216, "bond_order": 0.18, "charge": -0.33}, {"atoms": "Ge2–Ge1", "group": "GeH₃", "length_ang": 2.436, "bond_order": 0.96, "charge": 0.27, "angle_from_the_leaving_atom": 78}, {"atoms": "Ge2–Ge3", "group": "GeH₃", "length_ang": 2.435, "bond_order": 0.96, "charge": 0.25, "angle_from_the_leaving_atom": 79}, {"atoms": "Ge2–O9", "group": "OH", "length_ang": 1.918, "bond_order": 0.58, "charge": -0.89, "hydrogen_bonds_accepted": 1, "angle_from_the_leaving_atom": 177}, {"atoms": "Ge2–H13", "group": "H", "length_ang": 1.537, "bond_order": 0.94, "charge": -0.09, "angle_from_the_leaving_atom": 82}], "other_changing_bonds": [{"atoms": "H4–H23", "length_ang": 0.995, "bond_order": 0.51}, {"atoms": "O8–H23", "length_ang": 1.272, "bond_order": 0.38}]}, "the products' complex"], "barrier_at_25_C_kJ_per_mol": {"ωB97M-V": 139.5, "PBE0-D3(BJ)": 130.6, "r²SCAN-D4": 124.6, "LC-ωPBE-D3(BJ)": 143.0, "ωB97M-V in C-PCM": 136.8}}, "net_reaction": {"about": "That bond's reaction with the neutral reagent, between separate molecules in the continuum with no explicit water, each at 1 mol/L but for water, which is pure. Against eight measured equilibria, ωB97M-V's net reactions are 28 kJ/mol (109%) too favourable for the four in which HF replaces a borate's OH, and 6 (47%) off on average for the rest.", "smiles": "O + [GeH3][GeH2][GeH3] >> [H][H] + [OH][GeH]([GeH3])[GeH3]", "free_energy_at_25_C_kJ_per_mol": {"ωB97M-V": 6.4, "PBE0-D3(BJ)": 11.6, "r²SCAN-D4": 1.1, "LC-ωPBE-D3(BJ)": 10.6, "CCSD(T)": 9.6, "ωB97M-V in C-PCM": 5.1}, "energy_without_thermal_terms_by_ωB97M-V_kJ_per_mol": 19.8}, "other_saddles_or_held_points": {"about": "These are the structures' own B3LYP-D4 energies, with no thermal terms, above the reactants' complex. None is on the paths above.", "list": [{"between": ["the reactants' complex", "a side reaction's product"], "is_a_saddle": true, "energy_kJ_per_mol": 79.1, "changing_bonds_ang": ["Ge–Ge 2.57", "Ge–O 2.28"]}, {"between": ["the products' complex", "an adduct"], "is_a_saddle": true, "energy_kJ_per_mol": 114.8, "changing_bonds_ang": ["Ge–H 2.37", "H–H 1.00", "O–H 1.27"]}]}, "starts_in_the_search": 7937, "series": ["Ge–H, with H or GeH₃ on the centre, in which what changes is the number of GeH₃ groups on the centre", "MH–H with two M′H₃ groups, in which what changes is the elements M and M′", "GeH(GeH₃)₂–H with each etchant"], "structures_ang": {"the separate cluster": ["Ge 0.078 -1.775 1.013", "Ge -0.942 0.286 0.205", "Ge 0.616 1.564 -1.163", "H 1.325 -1.458 1.865", "H -0.905 -2.591 1.881", "H 0.518 -2.656 -0.175", "H -2.202 -0.053 -0.624", "H -1.400 1.145 1.406", "H -0.028 2.865 -1.689", "H 1.074 0.728 -2.376", "H 1.867 1.945 -0.344"], "the reactants' complex": ["Ge -1.259 2.411 1.796", "Ge -1.229 2.246 -0.634", "Ge 0.958 1.543 -1.442", "H -1.561 3.634 -1.233", "O 0.931 -2.341 0.795", "O 1.502 -2.543 -1.725", "O -1.506 -1.513 0.474", "O -1.058 -1.538 -2.288", "O 1.718 -0.378 2.346", "H -1.122 1.010 2.433", "H -2.572 3.038 2.310", "H -0.082 3.275 2.296", "H -2.331 1.273 -1.104", "H 1.449 0.286 -0.707", "H 0.935 1.251 -2.957", "H 1.979 2.675 -1.190", "H 0.974 -3.186 1.265", "H 2.166 -1.859 -1.900", "H 1.323 -2.484 -0.718", "H -0.556 -1.852 0.645", "H -1.541 -0.640 0.893", "H -0.138 -1.881 -2.219", "H -1.324 -1.451 -1.344", "H 0.928 0.172 2.452", "H 1.417 -1.147 1.756"], "held point 1": ["Ge 1.689 -2.544 -0.787", "Ge 0.650 -0.745 0.501", "Ge -1.705 -1.109 1.037", "H -0.904 -0.284 -2.148", "O 1.530 -0.655 2.144", "O 1.156 0.303 -3.415", "O 0.042 1.457 3.282", "O -1.643 1.926 -1.382", "O -0.862 2.913 1.052", "H 2.405 -3.511 0.181", "H 2.731 -1.994 -1.784", "H 0.628 -3.338 -1.573", "H 0.987 0.658 -0.027", "H -2.311 -2.196 0.127", "H -1.797 -1.605 2.499", "H -2.548 0.173 0.909", "H 1.420 -1.477 2.647", "H 0.328 0.058 -2.888", "H 1.849 -0.257 -3.033", "H -0.169 3.558 0.846", "H -0.267 1.906 2.464", "H -1.378 2.525 -2.097", "H 0.598 0.713 2.962", "H -1.105 2.519 0.176", "H -1.324 1.006 -1.692"], "intermediate 1": ["Ge 1.974 -2.223 -0.239", "Ge 1.278 -0.736 1.571", "Ge 2.492 1.383 1.610", "H -0.820 1.819 0.410", "O -0.517 -0.402 1.411", "O -1.804 -2.053 -0.397", "O 0.180 1.128 -1.781", "O -3.209 1.611 -0.285", "O -2.295 -0.047 -2.346", "H 1.240 -3.578 -0.180", "H 1.693 -1.578 -1.613", "H 3.492 -2.487 -0.136", "H 1.395 -1.463 2.933", "H 2.571 2.010 0.206", "H 3.934 1.123 2.102", "H 1.825 2.388 2.570", "H -0.661 0.515 0.999", "H -1.338 -1.490 0.268", "H -1.999 -1.429 -1.130", "H 0.814 0.427 -1.566", "H -0.179 1.422 -0.886", "H -3.654 1.123 0.425", "H -2.255 1.709 0.037", "H -2.776 0.508 -1.689", "H -1.381 0.317 -2.293"], "saddle 1": ["Ge 2.597 0.747 0.074", "Ge 1.002 -1.105 -0.018", "Ge 0.700 -1.926 -2.301", "H -0.875 1.656 0.220", "O -0.603 -0.548 0.623", "O 0.026 2.602 2.421", "O -2.676 -1.492 -0.764", "O -2.397 1.109 -1.860", "O -0.482 -0.100 3.310", "H 2.693 1.352 1.491", "H 2.207 1.872 -0.905", "H 4.003 0.241 -0.321", "H 1.456 -2.252 0.920", "H 2.021 -2.500 -2.859", "H -0.371 -3.038 -2.364", "H 0.248 -0.777 -3.226", "H -0.746 0.615 0.409", "H -0.317 2.269 1.549", "H 0.989 2.617 2.300", "H -1.888 -1.210 -0.213", "H -2.338 -2.197 -1.336", "H -2.585 0.177 -1.616", "H -1.820 1.408 -1.119", "H -0.549 -0.376 2.359", "H -0.293 0.856 3.225"], "the products' complex": ["Ge 2.381 -0.273 -1.519", "Ge 0.953 -1.269 0.202", "Ge 1.202 -0.094 2.335", "H 0.886 3.785 -0.093", "O -0.749 -1.168 -0.329", "O -2.438 1.907 0.970", "O -1.278 -2.566 -2.475", "O -1.160 1.173 -1.416", "O -2.400 -0.815 1.648", "H 3.882 -0.378 -1.161", "H 2.050 1.225 -1.704", "H 2.179 -0.962 -2.889", "H 1.344 -2.765 0.388", "H 0.816 1.394 2.188", "H 0.293 -0.702 3.430", "H 2.658 -0.150 2.854", "H -0.982 0.255 -1.014", "H -2.478 0.990 1.324", "H -1.981 1.783 0.107", "H -0.949 -2.029 -3.210", "H -1.060 -2.024 -1.646", "H -0.281 1.568 -1.517", "H 0.747 3.091 0.189", "H -1.890 -0.982 2.455", "H -1.745 -0.993 0.887"], "saddle 2": ["Ge 1.151 -1.668 -2.841", "Ge 0.253 -0.162 -1.150", "Ge 1.857 0.764 0.432", "H 0.744 -1.966 0.039", "O -2.246 -0.575 2.092", "O -1.460 3.146 -0.417", "O -1.309 1.985 2.141", "O -0.174 -2.186 2.100", "O -0.282 1.373 -2.166", "H 1.199 -0.994 -4.233", "H 2.587 -2.088 -2.465", "H 0.294 -2.947 -2.962", "H -1.159 -0.476 -0.630", "H 3.219 0.058 0.255", "H 1.413 0.572 1.896", "H 2.067 2.277 0.190", "H -1.464 -1.221 2.088", "H -1.628 1.044 2.125", "H -1.388 2.710 0.461", "H -0.374 1.919 2.388", "H -0.443 -3.117 2.135", "H -2.657 -0.683 1.221", "H 0.341 -2.073 0.943", "H 0.484 1.788 -2.593", "H -1.026 2.523 -1.050"]}, "run_times": ["search by a learned potential (OrbMol-v2) plus a model of solvation (25 atoms): 519 s on 32 vCPUs (AMD EPYC).", "convergence of saddles, with the descents to their ends, by B3LYP-D4 in C-PCM water, in PySCF, 5 runs (25 atoms): 913 to 2,162 s each on 8 vCPUs (AMD EPYC, Intel Xeon).", "relaxation of the lowest candidates by B3LYP-D4 in C-PCM water, in PySCF, 3 runs (25 atoms): 397 to 625 s each on 8 vCPUs (AMD EPYC, Intel Xeon).", "vibrations by B3LYP-D4 in C-PCM water, in PySCF, 7 runs (12 to 25 atoms): 214 to 1,708 s each on 16 vCPUs (AMD EPYC, Intel Xeon).", "search by a learned potential (OrbMol-v2) plus a model of solvation, 3 runs (11 to 14 atoms): 18 to 384 s each on 16 vCPUs (AMD EPYC).", "relaxation of the lowest candidates by B3LYP-D4 in C-PCM water, in PySCF, 5 runs (2 to 14 atoms): 12 to 130 s each on 4 vCPUs (AMD EPYC).", "vibrations by B3LYP-D4 in C-PCM water, in PySCF, 4 runs (2 to 14 atoms): 4 to 258 s each on 4 vCPUs (AMD EPYC, Intel Xeon).", "search by a learned potential (OrbMol-v2) plus a model of solvation, with no result as it stopped with an error: 64 s on 16 vCPUs (AMD EPYC).", "search by a learned potential (OrbMol-v2) plus a model of solvation, 2 runs (2 to 3 atoms): 10 to 13 s each on 4 vCPUs (AMD EPYC).", "def2-TZVPD single points in PySCF, in four functionals in SMD water, and in ωB97M-V also in C-PCM and a vacuum, 11 runs (2 to 25 atoms): 5 to 897 s each on 4 vCPUs (AMD EPYC)."]}